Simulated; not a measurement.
{"formula": "Fe11Si5", "space_group": "Pm-3m", "property": "phonon-limited electrical resistivity", "method": {"name": "Harmonic phonons and their coupling to each spin's electrons by linear response in PBEsol, without spin–orbit coupling, and then the Boltzmann equation with the spins held in the ground state's order, whose result our own script scales to the converged plasma energies", "program": "dft", "known_error": "It leaves out magnons and disorder of the spins, and in our tests it gave 0.24 to 0.79 times the measured resistivities of seven magnets that are ordered at 300 K, and Fe's current a polarisation of 21%, against 77% measured in a film (arXiv:2412.20531)."}, "notes": ["The mesh of phonons stands for a supercell 11 Å wide.", "The current is shared between the spins by Ziman's formula, as if only phonons scattered, and no collision flipped a spin.", "Magnons and disorder of the spins are left out. They add to the resistivity and mix the two spins' currents, the more so the nearer the ordering temperature is, which isn't calculated here.", "A magnet's phonons are interpolated plainly, with no correction from the mesh for the Fermi surface, which can put λ a fifth or more off.", "These numbers are for spins that are held in order, which can itself make directions differ. If the real crystal orders only below 300 K, or not at all, then at 300 K its current isn't polarised, and any disordered moments may scatter more than the phonons do.", "It's in PBEsol since the DFT code's linear response in r²SCAN doesn't take magnets.", "The remaining notes are on the crystal's structure and ground state.", "r²SCAN puts the magnetic metals Cr, Fe and Co too low in energy beside many of their compounds, so one that has been made can seem unstable, most of all where that element is among its competing phases.", "r²SCAN can give a metal moments that are too large, or that the real one lacks, and can choose the wrong order."], "caution": "Some of these results are doubtful; see the notes after them.", "structure": {"cell": {"a": 5.536}, "sites": [["Fe", "3c", 0, 0.5, 0.5], ["Fe", "8g", 0.2471, 0.2471, 0.2471], ["Si", "1a", 0, 0, 0], ["Si", "1b", 0.5, 0.5, 0.5], ["Si", "3d", 0.5, 0, 0]], "relaxed_in": "r²SCAN", "starting_structure": "a calculated one from the Materials Project"}, "values": {"resistivity_300K_microohm_cm": 54, "current_weighted_mean_free_path_300K_nm": 5.9, "currents_spin_polarisation_towards_the_majority_percent": -22, "carriers_by_spin": {"majority": {"plasma_energy_eV": 2.1, "states_at_fermi_level_per_eV_per_atom": 0.93, "electron_phonon_coupling_lambda": 0.57, "transport_electron_phonon_coupling": 0.65}, "minority": {"plasma_energy_eV": 1.2, "states_at_fermi_level_per_eV_per_atom": 0.13, "electron_phonon_coupling_lambda": 0.1, "transport_electron_phonon_coupling": 0.12}}}, "ground_state": {"method": "r²SCAN", "program": "dft", "energy_above_hull_meV_per_atom": 64, "magnetic_order": "ferromagnetic", "kind_of_order_is_decided_in_this_method": false}, "notes_on_the_results": {"notes": ["The values aren't for the structure given, but for the one to which it relaxes again in PBEsol, where its volume is 1.8% smaller. The moments within its atoms' spheres are 29% below the ground state's, and its net moment is 12.15 μB per formula unit, against the ground state's 15.88.", "Any mean free path isn't scaled to the converged plasma energies, and its convergence wasn't checked. With an eighth of the points on the mesh for the Fermi surface, the resistivity differs by 1%. For a spin that carries much of the current, the density of states on the mesh for the Fermi surface is 3% above the converged one, so λ is probably about as much too high. The phonons' own mesh wasn't refined.", "The remaining notes are on the crystal's structure and ground state.", "The magnetic order is undecided, since the lowest states are too close to rank with confidence."]}, "run_times": {"this_property": ["PBEsol single point, 2 runs (16 atoms, spin-polarised): 7 s (54 k-points) and 16 s (9×9×9 k-mesh) on 4 vCPUs (AMD EPYC).", "PBEsol relaxation (16 atoms, 256 k-points, spin-polarised, 7 steps): 10 s on 16 vCPUs (AMD EPYC).", "PBEsol DFPT electron–phonon coupling with its ground state and Boltzmann resistivity (16 atoms, 6×6×6 k-mesh, 2×2×2 q-mesh, 16×16×16 fine k- and q-mesh, spin-polarised): 37 min on 60 vCPUs (Intel Xeon).", "Together these used 37 vCPU-hours."]}}